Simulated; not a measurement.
{"formula": "Ba2CaCuV2F14", "space_group": "C2/c", "property": "electric field gradients and quadrupole couplings", "method": {"name": "r²SCAN+U (U = 1 eV on V)", "program": "dft", "known_error": "In our tests on 74 crystals, none a known magnet or with a U, 83 quadrupole couplings lay typically 10% from the measured ones, but small ones can be far off, and in four salts with nearly degenerate d orbitals Fe's Mössbauer splittings were mostly 1.6 to 3 times too large."}, "notes": ["The gradients are for atoms at rest. Vzz is the tensor's principal value of largest size. A coupling is the size of eQVzz/h, for the isotope's tabulated quadrupole moment Q (Stone, IAEA, INDC(NDS)-0833, 2021). A site's number counts its element's sites in the structure's order.", "The gradients are those of the magnetic state, whose order, uneven filling of the orbitals or slight distortion can give a site a gradient or an asymmetry that the structure's symmetry forbids. Where it makes a site's atoms differ, the largest is given. An NQR line leaves out the hyperfine field of that order, which would split it.", "The remaining notes are on the crystal's structure and ground state.", "r²SCAN+U can choose the wrong magnetic order, or give one to a crystal that really has none."], "caution": "The crystal's structure or ground state is in some doubt; see the notes after the results.", "structure": {"cell": {"a": 13.809, "b": 5.368, "c": 14.812, "beta": 91.93}, "sites": [["Ba", "8f", 0.1893, 0.4332, 0.1225], ["Ca", "4e", 0, 0.9202, 0.25], ["Cu", "4a", 0, 0, 0], ["V", "8f", 0.1208, 0.4769, 0.3761], ["F", "8f", 0.0085, 0.4263, 0.6553], ["F", "8f", 0.0522, 0.0668, 0.1167], ["F", "8f", 0.0839, 0.2876, 0.4852], ["F", "8f", 0.1218, 0.205, 0.292], ["F", "8f", 0.1379, 0.2377, 0.9547], ["F", "8f", 0.1597, 0.2976, 0.7761], ["F", "8f", 0.2473, 0.0905, 0.5941]], "relaxed_in": "r²SCAN+U (U = 1 eV on V)", "starting_structure": "a calculated one from the Materials Project"}, "values": {"sites": {"Ba": {"Vzz_1e21_V_per_m2": 4.74, "asymmetry": 0.45, "isotope": "137Ba", "quadrupole_coupling_size_MHz": 27.0, "highest_NQR_line_MHz": 14.0}, "Ca": {"Vzz_1e21_V_per_m2": 2.34, "asymmetry": 0.77, "isotope": "43Ca", "quadrupole_coupling_size_MHz": 2.31, "highest_NQR_line_MHz": 0.464}, "Cu": {"Vzz_1e21_V_per_m2": -17.3, "asymmetry": 0.12, "Vzz_axis": "at 88° to its shortest bond (to F)", "isotope": "63Cu", "quadrupole_coupling_size_MHz": 92.1, "highest_NQR_line_MHz": 46.1}, "V": {"Vzz_1e21_V_per_m2": -8.37, "asymmetry": 0.32, "isotope": "51V", "quadrupole_coupling_size_MHz": 10.5, "highest_NQR_line_MHz": 2.23}, "F1": {"Vzz_1e21_V_per_m2": 5.29, "asymmetry": 0.23}, "F2": {"Vzz_1e21_V_per_m2": 8.99, "asymmetry": 0.45}, "F3": {"Vzz_1e21_V_per_m2": 9.4, "asymmetry": 0.6}, "F4": {"Vzz_1e21_V_per_m2": 5.0, "asymmetry": 0.52}, "F5": {"Vzz_1e21_V_per_m2": 4.59, "asymmetry": 0.74}, "F6": {"Vzz_1e21_V_per_m2": 4.74, "asymmetry": 0.27}, "F7": {"Vzz_1e21_V_per_m2": 4.74, "asymmetry": 0.74}}}, "ground_state": {"method": "r²SCAN+U", "program": "dft", "energy_above_hull_meV_per_atom": 0, "magnetic_order": "ferrimagnetic", "kind_of_order_is_decided_in_this_method": false}, "notes_on_the_results": {"notes": ["Among the atoms of Cu, Vzz lies along 2 different directions.", "By Löwdin's projections, Cu's d orbitals hold 9.21 electrons, and dxy + dx²−y² − (dxz + dyz)/2 − dz² is −0.69, with z along the axis of Vzz. These counts move charge from anions to cations, so they compare only between sites with like neighbours, and to about 0.03 electron. A positive imbalance makes Vzz more positive, but uneven p orbitals, which aren't counted, often outweigh it.", "The remaining notes are on the crystal's structure and ground state.", "The magnetic order is undecided, since the lowest states are too close to rank with confidence.", "The electrons with a U may settle in several states, and this is the lowest that a search found in this cell.", "The crystal has moments on Cu, which has no U, and in our tests on such compounds the gap in r²SCAN+U was typically a third of HSE06's."]}, "run_times": {"this_property": ["r²SCAN+U single point with electric field gradients (40 atoms, 80 k-points, spin-polarised): 1.7 min on 16 vCPUs (AMD EPYC).", "r²SCAN+U single point (40 atoms, 80 k-points, spin-polarised): 2.1 min on 16 vCPUs (AMD EPYC).", "Together these used 60 vCPU-minutes."]}}